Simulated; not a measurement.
{"molecule": "MoI4", "what": "How molybdenum tetraiodide ionises, takes up an electron and breaks into ions, in the gas", "formula": "I4Mo", "about": "Each species is calculated as one molecule in vacuum, in its lowest form found. Molecules are chosen to fill series, and some have never been made.", "series": ["The ions of MI4, in the gas", "The ions of MoX4, in the gas", "The ions of MoCl₄₋ₙIₙ, in the gas", "The ions of MoIₙ, in the gas", "Ions by the loss of I from MI4, in the gas", "Ions by the loss of X from MoX4, in the gas", "Ions by the loss of I from MoIₙ, in the gas"], "method": {"program": "PySCF 2.15.1, with density fitting. Our own code converges most of its orbitals, by direct minimisation, moves the atoms, and does some of its sums in a faster order.", "structures": "Relaxed in ωB97X-D3(BJ) and def2-TZVP (def2-SVP on C and H past 12 atoms), with core potentials beyond Kr, and with diffuse s and p functions for an anion. Differences of its forces gave the harmonic vibrations. Hirshfeld's charges and spins rest on spherical, spin-restricted Hartree–Fock atoms in their ground configurations, with fractional fillings.", "search": "A neutral's shapes, conformers and spins were searched with the learned potential OrbMol-v2, and then with DFT. Each ion was relaxed in its likely spins, first in def2-SVP, from the neutral's structure, from forms that the potential proposed and, with up to 8 atoms, from stretched and bent ones. It's the lowest form that any start reached, even if its bonds changed. Other isomers weren't searched for, and may lie lower.", "energies": "Differences of single points on those structures, with all electrons and scalar relativity (X2C), in x2c-TZVPPall with diffuse s, p and d functions (on H, x2c-TZVPall with a diffuse s). Each electronic state is the lowest found in ωB97X-D3(BJ), and the other methods start from it. Open shells are unrestricted, and so is a singlet where that was found to lower it. The main method is ωB97M-V, whose VV10 term is added after convergence, and B2GP-PLYP is a double hybrid. Each species has the spin that is lowest in ωB97M-V, unless all three other functionals put another lower. PBE0, and r²SCAN more so, tend to spread a hole or an extra electron too widely, which makes such ions too stable. An anion counts only if it holds its electron, in ωB97M-V and at its own structure, since the energy of one that doesn't depends on the basis.", "CCSD(T)": "On BHandHLYP's determinant of the same state, in x2c-QZVPPall with diffuse s to f functions (on H, x2c-TZVPPall with diffuse s and p). The empty orbitals are cut to the natural ones with fillings over about 10⁻⁴, and MP2 adds the rest. The valence is correlated, with the outer core of groups 1 to 12 and the filled d shell of groups 13 and 14. It isn't extrapolated to a complete basis.", "shared_terms": "Every method's value includes the same spin–orbit shift, from two-component X2C with Boettger's screening, in a split-valence basis, with 30% exact and 70% non-collinear Slater exchange, whose spin part is scaled where a transition metal's spin would otherwise change. In tests that scaling itself lowered a state by up to 0.14 eV (2% of an ionisation energy), and which states had it isn't recorded. The shift can also miss much of a degenerate level's lowering, which matters most in small radicals of heavy metals. Adiabatic values and thresholds are for 0 K, with the same unscaled zero-point energies. Vertical ones have none. An affinity is positive where the anion lies below the neutral.", "neutrals_whose_search_was_refined_in_PBE0-D3(BJ)_in_dft": ["MoI4", "MoI3"]}, "checks_against_measurements": ["On 24 measured vertical ionisation energies of transition metals' compounds (d⁰ and d¹⁰ halides and oxides, metallocenes and two carbonyls), ωB97M-V is off by a mean of 0.22 eV (2.3%), which passes the limit of 5% that was set beforehand, as do its trends. It had no case like this one, so this counts as unchecked.", "On 23 measured adiabatic ionisation energies of transition metals' compounds (small oxides, carbonyls, Cp compounds and three monofluorides), ωB97M-V is off by a mean of 0.22 eV (2.9%), which passes the limit of 5% that was set beforehand, as do its trends. It had no case like this one, so this counts as unchecked.", "On 36 measured adiabatic electron affinities of transition metals' compounds (mostly oxides and carbonyls, with only two halides), ωB97M-V is off by a mean of 0.20 eV (9.8%), which passes the limit of 12% that was set beforehand, as do its trends. It had no case like this one, so this counts as unchecked.", "On 14 measured vertical detachment energies (two thirds of them of metal halides' closed-shell anions), ωB97M-V is off by a mean of 0.13 eV (2.7%), but that is too few to judge. It gave no value for 1 more. Its mean signed error is -2.0%, and its largest is 0.22 eV. Its differences between related molecules are 17% off, and 5 of the 5 that are clearly not zero have the right sign. The other methods' mean errors are PBE0-D3(BJ) 11.1% on 14, r²SCAN-D4 15.0% on 14, B2GP-PLYP-D3(BJ) 5.4% on 14, CCSD(T) 1.2% on 14.", "On 16 measured thresholds of dissociative ionisation (of halomethanes, three hydrides and three carbonyls), ωB97M-V is off by a mean of 0.25 eV (2.1%), which passes the limit of 3% that was set beforehand, as do its trends. It had no case like this one, so this counts as unchecked.", "Vertical affinities and the other thresholds have no check of their own."], "check_of_the_search": "120 of these molecules, of up to 25 atoms, were drawn at random and calculated again from other starts, with twice the search. Of 63 main-group ones, 59 kept their ionisation energies and adiabatic affinity within 0.05 eV (about 0.5% of an ionisation energy), and in 1 a value changed by over 0.2 eV or only one search found the ion. Of 57 with a transition metal, 54 kept their ionisation energies and adiabatic affinity within 0.05 eV (about 0.5% of an ionisation energy), and in none a value changed by over 0.2 eV or only one search found the ion.", "check_in_a_second_code": "Psi4 1.11 repeated ωB97M-V's single points for 56 small molecules drawn at random, from its own first guess and with no search for the electronic state. Of 99 adiabatic ionisation energies and affinities, 88 agree within 0.02 eV (about 0.2% of an ionisation energy, or 1% of an affinity), and 9 differ by over 0.1 eV. In 8 of those Psi4's total energies are the higher, as they would be if it stopped in a higher state. The median difference is 0.3 meV. ", "doubts": ["ωB97X-D3(BJ)'s bonds from iodine to heavy atoms are often 1 to 2% shorter than PBE0-D3(BJ)'s, and probably too short and stiff. We estimate that this lowers every method's vertical affinity and detachment energy by about 0.05 eV for each iodine, and by up to 0.3 eV (10 to 17%) in SnI4.", "Some of these results are doubtful; see the notes after them."], "ionisation": {"vertical_ionisation_energy": {"eV": {"ωB97M-V": 8.19, "PBE0-D3(BJ)": 7.87, "r²SCAN-D4": 7.66, "B2GP-PLYP-D3(BJ)": 7.36, "CCSD(T)": 7.7}, "agreement": "They agree on its sign, and span 0.83 eV (10% of ωB97M-V's).", "of_which_eV": {"spin–orbit": -0.08}}, "adiabatic_ionisation_energy": {"eV": {"ωB97M-V": 8.21, "PBE0-D3(BJ)": 7.92, "r²SCAN-D4": 7.78, "B2GP-PLYP-D3(BJ)": 7.47, "CCSD(T)": 7.84}, "agreement": "They agree on its sign, and span 0.74 eV (9% of ωB97M-V's).", "of_which_eV": {"zero-point": 0.01, "spin–orbit": -0.06}}, "the_ion's_relaxation_from_the_neutral's_structure_in_ωB97M-V_eV": -0.01, "the_orbital_that_is_emptied_in_ωB97M-V": {"percent_on": {"Mo 4d": 56, "I 5p": 43}, "rms_radius_Å": 2.1, "without_that_electron_it_is_a": "doublet"}}, "attachment": {"vertical_electron_affinity": {"eV": {"ωB97M-V": 2.66, "PBE0-D3(BJ)": 2.4, "r²SCAN-D4": 2.21, "B2GP-PLYP-D3(BJ)": 2.15, "CCSD(T)": 2.38}, "agreement": "They agree on its sign, and span 0.51 eV (19% of ωB97M-V's).", "of_which_eV": {"spin–orbit": 0.06}}, "adiabatic_electron_affinity": {"eV": {"ωB97M-V": 3.29, "PBE0-D3(BJ)": 2.98, "r²SCAN-D4": 2.8, "B2GP-PLYP-D3(BJ)": 2.71, "CCSD(T)": 3.01}, "agreement": "They agree on its sign, and span 0.58 eV (18% of ωB97M-V's).", "of_which_eV": {"zero-point": 0.01, "spin–orbit": -0.01}}, "anion's_vertical_detachment_energy": {"eV": {"ωB97M-V": 3.61, "PBE0-D3(BJ)": 3.29, "r²SCAN-D4": 3.06, "B2GP-PLYP-D3(BJ)": 3.02, "CCSD(T)": 3.25}, "agreement": "They agree on its sign, and span 0.59 eV (16% of ωB97M-V's).", "of_which_eV": {"spin–orbit": -0.05}}, "the_ion's_relaxation_from_the_neutral's_structure_in_ωB97M-V_eV": -0.69, "the_extra_electron's_orbital_in_the_relaxed_anion_in_ωB97M-V": {"percent_on": {"Mo 4d": 57, "I 5p": 39}, "rms_radius_Å": 2.1, "without_that_electron_it_is_a": "triplet"}}, "breaking": {"a_threshold_is": "The least energy that an electron has to bring, for two parts at rest in their lowest forms. An ion can appear later than that, since no barrier or rate of breaking is calculated, and attachment happens only at the molecule's resonances, which aren't calculated either. A negative threshold means that the step gives out energy. To break a bond into neutrals or an ion pair, an electron usually has to excite the molecule first, which can take several eV more than the energy given. Only the breaks that are listed were calculated, and another, such as one within a ligand or the loss of H2 or HX, may need less.", "breaks": [{"parts": [{"species": "MoI3", "name": "molybdenum triiodide", "spins": {"MoI3": "quartet", "MoI3⁺": "triplet", "MoI3⁻": "quintet"}, "in_ωB97M-V_eV": {"adiabatic ionisation energy": 8.49, "adiabatic electron affinity": 3.15}}, {"species": "I", "name": "iodine atom", "spins": {"I": "doublet", "I⁺": "triplet", "I⁻": "singlet"}, "in_ωB97M-V_eV": {"adiabatic ionisation energy": 10.32, "adiabatic electron affinity": 2.92}}], "thresholds": [{"bond dissociation energy at 0 K": "MoI4 → MoI3 + I", "eV": {"ωB97M-V": 2.02, "PBE0-D3(BJ)": 2.34, "r²SCAN-D4": 2.48, "B2GP-PLYP-D3(BJ)": 2.65, "CCSD(T)": 2.24}, "agreement": "They agree on its sign, and span 0.63 eV (31% of ωB97M-V's).", "of_which_eV": {"zero-point": -0.02, "spin–orbit": -0.28}}, {"dissociative ionisation": "e⁻ + MoI4 → MoI3⁺ + I + 2 e⁻", "eV": {"ωB97M-V": 10.51, "PBE0-D3(BJ)": 10.56, "r²SCAN-D4": 10.52, "B2GP-PLYP-D3(BJ)": 10.58, "CCSD(T)": 10.39}, "agreement": "They agree on its sign, and span 0.19 eV (2% of ωB97M-V's).", "of_which_eV": {"zero-point": -0.02, "spin–orbit": -0.34}, "dissociation_energy_of_MoI4⁺_into_these_in_ωB97M-V_eV": 2.3}, {"dissociative ionisation": "e⁻ + MoI4 → MoI3 + I⁺ + 2 e⁻", "eV": {"ωB97M-V": 12.34, "PBE0-D3(BJ)": 12.7, "r²SCAN-D4": 12.86, "B2GP-PLYP-D3(BJ)": 12.92, "CCSD(T)": 12.49}, "agreement": "They agree on its sign, and span 0.58 eV (5% of ωB97M-V's).", "of_which_eV": {"zero-point": -0.02, "spin–orbit": -0.49}, "dissociation_energy_of_MoI4⁺_into_these_in_ωB97M-V_eV": 4.13}, {"dissociative attachment": "e⁻ + MoI4 → MoI3⁻ + I", "eV": {"ωB97M-V": -1.13, "PBE0-D3(BJ)": -0.6, "r²SCAN-D4": -0.34, "B2GP-PLYP-D3(BJ)": -0.15, "CCSD(T)": -0.74}, "agreement": "They agree on its sign, and span 0.98 eV (87% of ωB97M-V's).", "of_which_eV": {"zero-point": -0.04, "spin–orbit": -0.25}, "dissociation_energy_of_MoI4⁻_into_these_in_ωB97M-V_eV": 2.16}, {"dissociative attachment": "e⁻ + MoI4 → MoI3 + I⁻", "eV": {"ωB97M-V": -0.9, "PBE0-D3(BJ)": -0.63, "r²SCAN-D4": -0.53, "B2GP-PLYP-D3(BJ)": -0.26, "CCSD(T)": -0.7}, "agreement": "They agree on its sign, and span 0.64 eV (71% of ωB97M-V's).", "of_which_eV": {"zero-point": -0.02, "spin–orbit": 0.02}, "dissociation_energy_of_MoI4⁻_into_these_in_ωB97M-V_eV": 2.39}, {"ion pair": "e⁻ + MoI4 → MoI3⁺ + I⁻ + e⁻", "eV": {"ωB97M-V": 7.58, "PBE0-D3(BJ)": 7.59, "r²SCAN-D4": 7.51, "B2GP-PLYP-D3(BJ)": 7.66, "CCSD(T)": 7.45}, "agreement": "They agree on its sign, and span 0.21 eV (3% of ωB97M-V's).", "of_which_eV": {"zero-point": -0.02, "spin–orbit": -0.03}}]}], "notes": ["In ωB97M-V the lowest dissociative ionisation here is e⁻ + MoI4 → MoI3⁺ + I + 2 e⁻, at 10.51 eV. It's the lowest in the other methods too.", "In ωB97M-V the lowest dissociative attachment here is e⁻ + MoI4 → MoI3⁻ + I, at -1.13 eV. Another is lower in PBE0-D3(BJ), r²SCAN-D4 and B2GP-PLYP-D3(BJ)."]}, "structures": [{"species": "MoI4", "spin": "triplet", "⟨S²⟩_in_ωB97M-V": 2.02, "spins_relaxed": ["singlet", "triplet"], "electronic_energies_of_other_low_spins_over_this_one_eV": {"singlet": {"ωB97M-V": 0.31, "PBE0-D3(BJ)": 0.34, "r²SCAN-D4": 0.38, "B2GP-PLYP-D3(BJ)": 0.3, "note": "This is a mixture of spins (⟨S²⟩ is 1.01 in ωB97M-V), so the pure singlet's gap may differ much. It's probably about twice as large."}}, "in_ωB97X-D3(BJ)": {"parts": [{"part": "Mo", "count": 1, "Hirshfeld_charge_e": 0.34, "Hirshfeld_spin": 1.56}, {"part": "I", "count": 4, "distances_Å": {"Mo–I": 2.532}, "Hirshfeld_charge_e": -0.09, "Hirshfeld_spin": 0.11}], "angles_degrees": {"I–Mo–I": [109]}, "zero_point_energy_eV": 0.081, "harmonic_wavenumbers_cm⁻¹": "45 45 49 50 51 187 292 292 292", "atoms_Å": "Mo 0.000 0.000 0.000; I 0.604 -2.455 0.136; I 0.103 0.763 -2.412; I 1.636 1.350 1.383; I -2.344 0.344 0.892"}}, {"species": "MoI4⁺", "spin": "doublet", "⟨S²⟩_in_ωB97M-V": 0.76, "spins_relaxed": ["doublet", "quartet"], "starts_relaxed": {"by the learned potential": 40, "by DFT": 9}, "in_ωB97X-D3(BJ)": {"parts": [{"part": "Mo", "count": 1, "Hirshfeld_charge_e": 0.41, "Hirshfeld_spin": 0.77}, {"part": "I", "count": 4, "distances_Å": {"Mo–I": 2.472}, "Hirshfeld_charge_e": 0.15, "Hirshfeld_spin": 0.06}], "angles_degrees": {"I–Mo–I": [108, 110]}, "zero_point_energy_eV": 0.092, "harmonic_wavenumbers_cm⁻¹": "43 58 58 62 75 208 319 319 336", "atoms_Å": "Mo 0.000 0.000 0.000; I 0.604 -2.390 0.194; I 0.053 0.700 -2.371; I 1.632 1.316 1.311; I -2.284 0.375 0.871"}}, {"species": "MoI4⁻", "spin": "quartet", "⟨S²⟩_in_ωB97M-V": 3.78, "spins_relaxed": ["doublet", "quartet"], "electronic_energies_of_other_low_spins_over_this_one_eV": {"doublet": {"ωB97M-V": 0.44, "PBE0-D3(BJ)": 0.47, "r²SCAN-D4": 0.48, "B2GP-PLYP-D3(BJ)": 0.44, "note": "This is a mixture of spins (⟨S²⟩ is 1.39 in ωB97M-V), so the pure doublet's gap may differ much."}}, "starts_relaxed": {"by the learned potential": 40, "by DFT": 16}, "in_ωB97X-D3(BJ)": {"parts": [{"part": "Mo", "count": 1, "Hirshfeld_charge_e": 0.27, "Hirshfeld_spin": 2.46}, {"part": "I", "count": 2, "distances_Å": {"Mo–I": 2.604}, "Hirshfeld_charge_e": -0.29, "Hirshfeld_spin": 0.13}, {"part": "I", "count": 2, "distances_Å": {"Mo–I": 2.657}, "Hirshfeld_charge_e": -0.35, "Hirshfeld_spin": 0.14}], "angles_degrees": {"I–Mo–I": [101, 102, 107, 141]}, "zero_point_energy_eV": 0.068, "harmonic_wavenumbers_cm⁻¹": "24 33 44 54 56 153 232 249 257", "atoms_Å": "Mo 0.000 0.000 0.000; I 0.665 -2.511 0.185; I 0.752 0.557 -2.487; I 1.746 1.346 1.387; I -2.120 0.095 1.599"}}], "notes_on_the_results": {"doubts": ["ωB97M-V is 0.49 eV from CCSD(T) for the vertical ionisation energy (and over 0.35 eV for the anion's vertical detachment energy, the adiabatic ionisation energy and 1 threshold), so the main value is unsure.", "CCSD(T) is unsure, since its triples move it by 0.76 eV for e⁻ + MoI4 → MoI3⁻ + I.", "The spin–orbit shift, which is only rough for a transition metal's ions, is 0.49 eV for e⁻ + MoI4 → MoI3 + I⁺ + 2 e⁻ (and over 0.3 eV for 1 more threshold).", "In CCSD(T) the adiabatic ionisation energy is above the vertical one, by up to 0.11 eV in electronic energy, which a method's own lowest structures and states couldn't give. These are single points on ωB97X-D3(BJ)'s, so at least one of the two values is poor there."]}, "run_times": ["ωB97X-D3(BJ) relaxations of a neutral species, with its vibrations, and its single points in four functionals and with spin–orbit coupling, and its ions at that structure, its Hartree–Fock orbitals and its dipole in small fields, in PySCF, 2 runs (4 to 5 atoms): 756 to 2,535 s each on 8 vCPUs (AMD EPYC).", "CCSD(T) in a quadruple-zeta basis, in PySCF, 12 runs (4 to 5 atoms): 753 to 4,946 s each on 16 vCPUs (AMD EPYC, Intel Xeon).", "search over the ions' shapes, conformers and spins, with the learned potential OrbMol-v2, 2 runs (4 to 5 atoms): 19 to 21 s each on 4 vCPUs (Intel Xeon).", "ωB97X-D3(BJ) relaxations of a cation, with its vibrations, and its single points in four functionals and with spin–orbit coupling, in PySCF, 2 runs (4 to 5 atoms): 1,587 to 1,772 s each on 8 vCPUs (AMD EPYC).", "ωB97X-D3(BJ) relaxations of an anion, with its vibrations, and its single points in four functionals and with spin–orbit coupling, in PySCF, 2 runs (4 to 5 atoms): 1,820 to 3,032 s each on 8 vCPUs (AMD EPYC).", "ωB97X-D3(BJ) relaxations of a neutral species, with its vibrations, and its single points in four functionals and with spin–orbit coupling, and its ions at that structure, its Hartree–Fock orbitals and its dipole in small fields, in PySCF (1 atoms): 43 s on 4 vCPUs (AMD EPYC).", "CCSD(T) in a quadruple-zeta basis, in PySCF, 3 runs (1 atoms): 11 to 45 s each on 4 vCPUs (AMD EPYC).", "ωB97X-D3(BJ) relaxations of a cation, with its vibrations, and its single points in four functionals and with spin–orbit coupling, in PySCF (1 atoms): 61 s on 4 vCPUs (AMD EPYC).", "ωB97X-D3(BJ) relaxations of an anion, with its vibrations, and its single points in four functionals and with spin–orbit coupling, in PySCF (1 atoms): 39 s on 4 vCPUs (AMD EPYC)."]}